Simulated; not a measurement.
{"step": "MoHCp2* → MoH(Cp)* + (Cp)*", "abbreviations": {"Cp": "cyclopentadienyl, C5H5"}, "face": "tetragonal MoSi₂(112)", "about": "Part of a network of reactions for the thermal atomic layer deposition of MoSi2 on itself. The slab was cut from the crystal at rev-vdW-DF2's lattice (a = 3.215, c = 7.867 Å), and is 8.3 Å thick, with its lowest 57% of atoms held and Si outermost. In rev-vdW-DF2 it had the lowest surface energy of 19 endings of 9 low-index faces that aren't polar, each in its smallest cell, at chemical potentials midway between those of the film's equilibria with its two neighbouring solids. In rev-vdW-DF2's tests of this slab with Cl, CO and an adatom, a finer k-mesh than the energies' moved an energy of adsorption by up to 0.02 eV (1.8%), a wider cell (where the site was the same) by 0.03 eV (2.3%), and more held layers by 0.09 eV (7.4%), where the percentages are of those energies' mean size. Its outer atoms shift off their symmetric places, in patterns that lie within 0.02 eV a cell of one another. The film is taken to be this form of the crystal, though it may grow in another, or be amorphous.", "method": "Plane-wave PAW DFT in our DFT code. rev-vdW-DF2 made the structures and vibrations, from starts that learned potentials proposed, and r²SCAN+rVV10, optB88-vdW and RPBE are single points on those structures. optB88-vdW is close kin to rev-vdW-DF2, so their agreement shows little, and RPBE has no dispersion, so it binds large fragments too weakly. A star marks what is adsorbed. Each fragment is alone in its cell on a clean face, where a film that grows is crowded and rough. Energies are electronic, with no zero-point energy unless they say so. The slab is Mo32Si80, with its lowest 64 atoms held, in a cell of 1.65 nm² by 27.5 Å, with a dipole correction. Its k-mesh is 2×2 shifted for structures and 2×2 shifted for energies, which are extrapolated from a Gaussian smearing of 0.2 eV. Each energy had a search for lower electronic states. rev-vdW-DF2's also tested for a magnet, and the other methods have spin only where it found one. Wavenumbers are with the slab held still, so by the reduced mass the stretch of a bond to one of its atoms is too low, by up to about half where that atom is much the lighter. Reactants and products are each at their lowest found, and apart, from runs that aren't among those timed here. Atoms count as bonded within 1.22 times the sum of their covalent radii plus 0.1 Å, and hollows of different stacking aren't told apart.", "search": "The learned potential PET-MAD began 32 scans, and refined the lowest, which it also tried at 24 other places. Another learned potential climbed from 32 copies of the lowest tops. DFT tried 3 of the lowest paths, and a lower one may exist. Moves between sites and conformers are taken to be faster than the step. One calculator jumped between all these structures, which is the likely cause of any warning on its trajectory's energy.", "known_errors": ["Against 15 barriers of small molecules on Ru, Rh, Ir and NiAl, derived from measurements (three are those of functionals that match molecular beams, one of them RPBE), the mean absolute error was 0.41 eV (46% of the mean size) in rev-vdW-DF2, 0.50 (55%) in r²SCAN+rVV10, 0.35 (39%) in optB88-vdW and 0.16 (18%) in RPBE. On average rev-vdW-DF2 put the 7 from the gas 0.56 eV (77%) too low, the 5 splittings on the surface 0.29 eV (31%) too low and the 3 recombinations 0.28 eV (22%) too high. In rev-vdW-DF2, 29 differences between them of over 0.2 eV (0.87 on average) were 58% off, and 86% had the right sign. So rev-vdW-DF2 missed our pass mark (0.2 eV and 25%, with differences under 50% off and 85% right in sign). RPBE met it. Trends between faces are barely tested. No measured case had a halogen, a precursor or a large ligand, or was on Mo or a silicide.", "In all 26 whole reactions that were checked against tabulated enthalpies (of metal halides, carbonyls and RuO₄), all four methods put the way from the gaseous precursor to the film too far uphill, by a mean 1.6 to 1.9 eV a molecule (47% to 57% of the mean size). Their spread doesn't show this error, and how it's shared among the steps is unknown.", "A random 162 steps were searched again on PET-MAD alone, about three times as hard and from another seed. In rev-vdW-DF2 its top was over 0.1 eV lower (about 14% of a typical barrier) in 24, and that much higher in 11. Only 10 of the lower ones were converged saddles that lead to the products, and those were at most 0.5 eV lower.", "As a test of the program alone, VASP made r²SCAN+rVV10 single points on the same structures for 1099 steps of smaller fragments without spin. Its barriers differed from our DFT code's by a mean 0.004 eV (0.6% of their mean size), and by at most 0.03."], "outcome": "The top is a saddle that was converged on DFT's forces, with a negative curvature along its mode. DFT relaxations from its two sides gave the structures before and after it. Those could stop at 0.05 eV/Å, so either may be a shelf and no true minimum.", "top_above_the_reactants_eV": {"rev-vdW-DF2": 0.94, "r²SCAN+rVV10": 1.08, "optB88-vdW": 1.03, "RPBE": 1.03, "range": "0.14 eV, 14% of their mean size (0.14 eV without RPBE)"}, "reaction_energy_eV": {"rev-vdW-DF2": -1.44, "r²SCAN+rVV10": -1.53, "optB88-vdW": -1.36, "RPBE": -1.64, "range": "0.28 eV, 19% of their mean size (0.17 eV without RPBE)", "signs": "agree"}, "rates": {"about": "By transition-state theory, at kT/h over the highest in free energy of the top and the two sides, with no tunnelling, diffusion or count of equivalent paths. Where two fragments meet, a constant is per site, and is to be multiplied by both coverages. The adsorbate's atoms vibrate harmonically on a rigid slab, with imaginary modes and those under 50 cm⁻¹ raised to that, which understates the entropy of what is loosely bound.", "°C": [200, 300, 400], "forward": {"rev-vdW-DF2_zero_point_change_to_the_top_eV": -0.09, "rev-vdW-DF2_prefactor_over_the_top_at_300_°C_per_s": "5.0e+12", "log10_rate_constant_per_s": {"rev-vdW-DF2": [3.6, 5.2, 6.4], "r²SCAN+rVV10": [2.1, 4.0, 5.4], "optB88-vdW": [2.6, 4.4, 5.7], "RPBE": [2.7, 4.5, 5.7], "range": [1.5, 1.2, 1.0], "range_without_RPBE": [1.5, 1.2, 1.0]}}, "backward": {"rev-vdW-DF2_zero_point_change_to_the_top_eV": -0.1, "rev-vdW-DF2_prefactor_over_the_top_at_300_°C_per_s": "2.4e+13", "log10_rate_constant_per_s": {"rev-vdW-DF2": [-11.1, -6.7, -3.7], "r²SCAN+rVV10": [-13.5, -8.7, -5.3], "optB88-vdW": [-11.2, -6.8, -3.7], "RPBE": [-14.1, -9.2, -5.8], "range": [3.0, 2.5, 2.1], "range_without_RPBE": [2.4, 2.0, 1.6]}}}, "in_rev-vdW-DF2": {"apart": {"MoHCp2*": "Mo to 2 Mo and 5 Si; C to 1 Si (×2); H to 1 Si", "MoH(Cp)*": "Mo to 2 Mo and 5 Si; H to 1 Mo", "(Cp)*": "C to 1 Si (×3)"}, "along_the_path": {"before": {"eV_against_the_top_on_the_structures_mesh": -0.19, "parting_Mo1–C12_Å": 2.35, "bonded": "Mo to 2 Mo and 5 Si; C to 1 Si (×3); H to 1 Mo"}, "top": {"eV_against_the_top_on_the_structures_mesh": 0.0, "parting_Mo1–C12_Å": 2.58, "bonded": "Mo to 2 Mo and 5 Si; C to 1 Si (×3); H to 1 Mo"}, "after": {"eV_against_the_top_on_the_structures_mesh": -0.56, "parting_Mo1–C12_Å": 4.37, "bonded": "Mo to 2 Mo and 5 Si; C to 1 Si (×2); H to 1 Mo"}}, "at_the_top": {"bonds_to_the_slab_Å": {"Mo1–Si(s)": [2.48, 2.56, 2.59, 2.61, 2.71], "Mo1–Mo(s)": [3.11, 3.34], "C4–Si(s)": [2.01], "C18–Si(s)": [2.01], "C20–Si(s)": [2.34], "H22–Mo(s)": [1.83]}, "own_bonds_Å": {"C2–C4": 1.46, "Mo1–C6": 2.36, "C4–C6": 1.5, "Mo1–C8": 2.56, "C6–C8": 1.42, "C2–C10": 1.37, "C8–C10": 1.44, "Mo1–C12": 2.58, "Mo1–C14": 2.65, "C12–C14": 1.45, "C14–C16": 1.39, "C16–C18": 1.46, "C12–C20": 1.44, "C18–C20": 1.49, "Mo1–H22": 1.89}, "bader_charge_e": -1.17, "bader_charges_e": {"Mo1": 0.53, "C2": -0.05, "C4": -0.49, "C6": -0.18, "C8": -0.13, "C10": -0.04, "C12": -0.15, "C14": -0.11, "C16": -0.02, "C18": -0.48, "C20": -0.21}, "work_function_eV": {"clean": 4.59, "with_it": 4.05}, "d_band_centre_of_the_bonded_atoms_when_clean_eV": -0.28, "largest_move_of_a_slab_atom_Å": 0.41, "wavenumbers_cm-1": "163i 72 87 118 131 144 150 159 163 192 204 220 251 255 321 360 528 555 585 605 658 695 719 745 750 772 792 799 805 822 840 850 856 888 927 947 953 965 972 1029 1032 1052 1056 1082 1085 1217 1231 1256 1260 1307 1355 1359 1362 1374 1420 1476 3005 3012 3070 3084 3103 3114 3117 3136 3140 3147", "structure_Å": "Mo1 0.00 0.00 0.85; C2 0.41 3.59 2.36; H3 0.52 4.65 2.14; C4 -0.84 2.85 2.21; H5 -1.79 3.30 2.53; C6 -0.52 1.45 2.64; H7 -1.23 0.89 3.24; C8 0.89 1.40 2.80; H9 1.45 0.58 3.26; C10 1.44 2.72 2.63; H11 2.50 2.97 2.67; C12 -1.72 -1.30 2.27; H13 -2.36 -0.45 2.46; C14 -0.46 -1.61 2.91; H15 0.11 -0.95 3.56; C16 -0.18 -2.96 2.74; H17 0.71 -3.47 3.09; C18 -1.25 -3.60 1.98; H19 -1.65 -4.55 2.36; C20 -2.23 -2.52 1.69; H21 -3.29 -2.73 1.56; H22 0.50 -1.81 0.61; Si(s) -0.12 0.12 -1.71; Mo(s) 0.61 -2.31 -1.15; Mo(s) -2.55 0.91 -1.11; Si(s) 1.45 1.75 -0.44; Si(s) -1.75 -1.48 -0.35; Si(s) 2.28 -0.63 0.11; Si(s) -0.95 2.47 0.24; Si(s) -0.87 -4.07 0.06"}}, "notes": ["Whatever has over nine atoms other than H is in a wider cell than the rest. Each energy is taken against its own cell's clean slab."], "notes_on_the_results": {"doubts": ["(Cp)* moves an atom of the slab by 1.29 Å, so it doesn't simply lie on the face as that was cut."]}, "run_times": ["a search for a fragment's poses with the learned potential PET-MAD (134 atoms): 1,555 s on 16 vCPUs (AMD EPYC).", "a search for a step's saddles with the learned potential PET-MAD (134 atoms): 2,712 s on 16 vCPUs (Intel Xeon).", "rev-vdW-DF2 search for a saddle and its ends in our DFT code, with the learned potential PET-MAD choosing the steps, 4 runs (134 atoms): 304 to 2,382 s each on 16 vCPUs (AMD EPYC, Intel Xeon).", "rev-vdW-DF2 relaxation of a slab in our DFT code (112 atoms): 64 s on 16 vCPUs (AMD EPYC).", "rev-vdW-DF2 single point on a slab in our DFT code, with a search for lower electronic states, 3 runs (112 to 134 atoms): 41 to 382 s each on 16 vCPUs (AMD EPYC, Intel Xeon).", "r²SCAN+rVV10 single point on a slab in our DFT code, with a search for lower electronic states, 2 runs (112 to 134 atoms): 100 to 120 s each on 16 vCPUs (AMD EPYC).", "optB88-vdW single point on a slab in our DFT code, with a search for lower electronic states, 2 runs (112 to 134 atoms): 40 to 48 s each on 16 vCPUs (AMD EPYC).", "RPBE single point on a slab in our DFT code, with a search for lower electronic states, 2 runs (112 to 134 atoms): 36 to 42 s each on 16 vCPUs (AMD EPYC, Intel Xeon).", "searches for saddles and their ends with a learned potential, and not DFT (134 atoms): 13 s on one shared H100.", "rev-vdW-DF2 force constants of an adsorbate by finite differences in our DFT code, 4 runs (134 atoms): 522 to 3,379 s each on 16 vCPUs (AMD EPYC, Intel Xeon)."]}